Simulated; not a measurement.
{"formula": "Ge2SiAs3", "space_group": "C2/m", "property": "point defect", "of": {"defect": "C on As's site", "site": ["As", "4i", 0.0385, 0, 0.3313]}, "method": {"name": "r²SCAN+rVV10 supercell at one k-point, searched from several starting structures in PBEsol, corrected for its size, and set against HSE06's band edges", "program": "VASP 6.6.1, with our DFT code for the band edges and the permittivity, and pydefect 0.10.1 for the correction", "known_error": "Twenty-four acceptors' levels were 0.26 eV from measured ones on average, and mostly too deep; formation energies were 0.5 eV off for Schottky and Frenkel pairs, nearly all in halides, and a like calculation of neutral oxygen vacancies was 0.8 eV off."}, "notes": ["Charges from +1 to −1 were calculated, in a supercell of 48 atoms whose images lie 9.8 Å apart. There, at one mean-value k-point, away from Γ, VASP relaxed nine defect structures with PBEsol, and then, with r²SCAN+rVV10, the best at each charge that the defect held. A relaxation stops, often at its first step in the second functional, once it is predicted to gain under 4 meV more in the first or 8 meV in the second, and that gain is counted. One that runs out of steps may have up to 50 meV left. The size correction (after Kumagai and Oba) uses a static permittivity of 10.0 to 13.4 by axis. Of three sites it is on the one that is lowest at a charge of −1, by 0.16 and 0.71 eV in PBEsol. Its other charges were started only there, and on another site its levels may differ.", "Only the nearest neighbours are listed, so longer bonds may be left out."], "caution": "Some of these results are doubtful; see the notes after them.", "structure": {"cell": {"a": 16.115, "b": 3.741, "c": 9.607, "beta": 104.11}, "sites": [["Ge", "4i", 0.0685, 0, 0.0895], ["Ge", "4i", 0.2598, 0, 0.7049], ["Si", "4i", 0.371, 0, 0.5799], ["As", "4i", 0.0385, 0, 0.3313], ["As", "4i", 0.3406, 0, 0.3256], ["As", "4i", 0.3428, 0, 0.9547]], "relaxed_in": "r²SCAN+rVV10", "starting_structure": "a calculated one, made by putting other elements into a structure from the Materials Project or the Crystallography Open Database and relaxing it with the learned potential PET-OMat"}, "values": {"host_band_gap_eV": 1.1, "stable_charges": [0, -1], "transition_levels": [{"charges": "0/-1", "above_valence_band_eV": 0.04, "below_conduction_band_eV": 1.06, "kind": "shallow acceptor"}], "formation_energy_with_fermi_level_at_valence_band_top_eV": {"0": 2.9, "-1": 2.94}, "formation_energy_with_fermi_level_in_mid_gap_eV": 2.39, "growth_for_these_energies": {"favours_the_defect": "most", "chemical_potentials_from_elements_at_0_K_eV": {"C": -0.5, "As": -0.08}, "in_equilibrium_with": ["solid GeAs from the Materials Project", "solid GeSi₂As₃ from OQMD", "solid SiC from the Materials Project"]}}, "ground_state": {"method": "r²SCAN+rVV10", "program": "our DFT code", "energy_above_hull_meV_per_atom": 4, "magnetic_order": "none"}, "notes_on_the_results": {"notes": ["Aligned by the mean electrostatic potential, HSE06's valence-band top lies 0.11 eV below r²SCAN+rVV10's, and its conduction-band bottom 0.22 eV above r²SCAN+rVV10's, whose gap is 0.77 eV with the supercell's settings. Unless it is said below, a deep level stays put while those edges move, so its depth changes by that edge's shift.", "The level (0/−1) is shallow: no deeper state of its hole was found by a search that began in PBEsol, and a hydrogen-like model with a calculated band mass of 0.41 free-electron masses binds it by roughly 0.038 eV.", "At a charge of −1, it has 2 Si at 1.84 Å and 1 Ge at 1.98 Å, where As had 2 Si at 2.40 Å and 1 Ge at 2.49 Å, and lies 0.8 Å off the site.", "These energies put the crystal 4 meV per atom above its competing phases of other formulas, which is within the functional's error, so it is taken as level with them, which narrows the chemical potentials' range or fixes them.", "With the Fermi level at the valence-band top, the formation energy is 3.65 eV at a charge of +1. By these runs that charge is never stable, and in a larger cell the defect may not keep it.", "The remaining notes are on the crystal's structure and ground state.", "At its size, the gap in r²SCAN+rVV10 is typically 20 to 40% too narrow, by our tests, and can be under half the real one."]}, "run_times": {"this_property": ["Our DFT code, r²SCAN single point, 2 runs (12 atoms): 9 s (36 k-points) and 20 s (144 k-points) on 4 vCPUs (AMD EPYC).", "Our DFT code, r²SCAN single point with band energies (12 atoms, 96 k-points, bands at 140 k-points): 13 s on 16 vCPUs (AMD EPYC).", "Our DFT code, r²SCAN single point with band energies, 2 runs (12 atoms, 96 k-points): 17 s (bands at 14 k-points) and 18 s (bands at 15 k-points) on 4 vCPUs (AMD EPYC).", "Our DFT code, HSE06 single point with band energies (12 atoms, 60 k-points, bands at 6 k-points): 4.5 min on 16 vCPUs (Intel Xeon).", "Our DFT code, r²SCAN single point with band energies (12 atoms, 81 k-points, bands at 4 k-points): 16 s on 4 vCPUs (Intel Xeon).", "Our DFT code, r²SCAN DFPT Γ-point phonons, permittivity and Born charges with their ground state (12 atoms, 96 k-points, 432-point k-mesh for the density and further k-points of its own for the field's response): 5.2 min on 16 vCPUs (Intel Xeon).", "pydefect, finite-size charge corrections, 9 runs: 2 to 3 s each on 4 vCPUs (AMD EPYC), summing to 24 s.", "Its runs, timed or not, include those on the perfect crystal, and any on an element, but not those behind its hull of competing phases."]}}